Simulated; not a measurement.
{"formula": "SrEuO(BO3)", "space_group": "Pnma", "property": "effective masses", "method": {"name": "r²SCAN without spin–orbit coupling or phonons, as the bare bands' conductivity masses, averaged over each edge's carriers at 300 K", "program": "The DFT code and BoltzTraP2 26.3.1"}, "notes": ["A carrier's mass is the harmonic mean over directions.", "The distance to the next band is the least at one k-point, among the states within 0.1 eV of the edge.", "A density-of-states mass is that of one band with both spins which would hold as many carriers.", "Spin–orbit coupling on its heavy atoms can change the masses markedly.", "The moments are held in their order, which a real crystal may have lost at 300 K. Another order, even of nearly the same energy, can halve or double a heavy mass.", "Values are capped at 50 mₑ. A heavier mass is only rough, and the interpolation's noise can make it far too light.", "The remaining notes are on the crystal's structure and ground state.", "r²SCAN puts Eu's filled 4f levels too high, which narrows the gap of a compound of divalent Eu or closes it, and its volume can be 5% too small. It also binds trivalent Eu too weakly, by about 0.6 eV for each Eu atom beyond its usual error, in our test against measurement.", "Beside the open 4f shell of trivalent Ce, Eu or Yb, the gap in r²SCAN usually opens at the 4f levels, and was 4 to 8 times too narrow in our tests on five oxides.", "r²SCAN can choose the wrong magnetic order, or give one to a crystal that really has none."], "caution": "Some of these results are doubtful; see the notes after them.", "values": {"electron_mass_mₑ": 20, "electron_masses_by_direction_mₑ": {"along b": 8.0, "along a": "over 50", "along c": "over 50"}, "electron_density_of_states_mass_mₑ": 8.5, "effective_density_of_conduction_states_at_300_K_per_cm3": 6.2e+20, "conduction_bottom_at": "Γ", "distance_to_the_next_conduction_band_of_its_spin_eV": 0.0, "distance_to_the_conduction_bottom_of_the_other_spin_eV": 3.27, "hole_mass_mₑ": 7.4, "hole_masses_by_direction_mₑ": {"along b": 3.1, "along a": 21, "along c": 24}, "hole_density_of_states_mass_mₑ": 4.6, "effective_density_of_valence_states_at_300_K_per_cm3": 2.5e+20, "valence_top_at": "Γ", "distance_to_the_next_valence_band_of_its_spin_eV": 0.0, "distance_to_the_valence_top_of_the_other_spin_eV": 0.92}, "structure": {"cell": {"a": 10.982, "b": 3.727, "c": 9.74}, "sites": [["Sr", "4c", 0.0812, 0.25, 0.1618], ["Eu", "4c", 0.1154, 0.25, 0.5803], ["B", "4c", 0.2028, 0.25, 0.8663], ["O", "4c", 0.0764, 0.25, 0.8563], ["O", "4c", 0.2565, 0.25, 0.9945], ["O", "4c", 0.273, 0.25, 0.748], ["O", "4c", 0.5001, 0.25, 0.1112]], "relaxed_in": "r²SCAN", "starting_structure": "a guess, made by putting other elements into another crystal's structure, and relaxing or resizing it with learned potentials"}, "ground_state": {"method": "r²SCAN", "program": "dft", "energy_above_hull_meV_per_atom": 0, "magnetic_order": "ferromagnetic", "kind_of_order_is_decided_in_this_method": false}, "notes_on_the_results": {"notes": ["Electrons, whose edge lies at Γ: 7.96 mₑ along b, 77 along a and 85 along c, with a harmonic mean of 19.9. Their density-of-states mass, that of one band with both spins which would hold as many carriers as all their valleys do, is 8.50 mₑ. At the edge's own wavevector, the next band of its spin lies 0.04 eV higher. Among the states within 0.1 eV of the edge, that vertical distance falls to zero. The other spin's edge lies about 3.27 eV higher.", "The gap of these bands, 0.53 eV, is well under HSE06's, 3.58, so their edges may be other states than the real ones, or have other shapes.", "The remaining notes are on the crystal's structure and ground state.", "Its Eu has a moment of about 6 μB, which marks it as trivalent, or nearly so. The real trivalent ion has no moment in its ground state, since its orbital moment, which is left out here, cancels its spin. r²SCAN also puts its one empty majority-spin 4f level at or just above the Fermi level, which closes any real gap or makes it far too narrow.", "The magnetic order is undecided, since the lowest states are too close to rank with confidence."], "on_the_method": {"known_error": "We have no test on magnets or on bands as narrow as its electrons' and holes', whose masses depend strongly on the functional, and whose real carriers often hop as small polarons."}}, "run_times": {"this_property": ["r²SCAN single point with band energies, 4 runs (28 atoms, 96 k-points, spin-polarised): from 62 s (bands at 80 k-points) to 2.5 min (bands at 320 k-points) on 16 vCPUs (Intel Xeon), summing to 6.8 min.", "BoltzTraP2, band interpolation and Boltzmann transport (28 atoms, 13 bands, 96 irreducible k-points): 5 s on 4 vCPUs (AMD EPYC).", "Together these used 1.8 vCPU-hours."]}}